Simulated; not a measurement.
{"formula": "Ba8PtO2", "space_group": "C2/m", "property": "magnetic ground state among collinear orders", "method": {"name": "r²SCAN+rVV10", "program": "dft", "known_error": "On metals with no moment on V to Ni or in an f shell in our tests, it told rightly whether a magnet has a net moment or is an antiferromagnet in 4 of 7, gave moments to 7 of 18 that have no magnetic order, and made weak magnets' moments several times too large. Its competing phases and elements may have used any of our builds. Put on one zero, their energies agreed within 0.13 meV per atom in nine of ten, but about one magnetic run in fifty ended in another state."}, "notes": ["The values with spin–orbit coupling rest on a further run, with no atom moved and the spins started along c. All the others leave it out.", "r²SCAN+rVV10 can give a metal moments that are too large, or that the real one lacks, and can choose the wrong order."], "caution": "Some of these results are doubtful; see the notes after them.", "structure": {"cell": {"a": 14.359, "b": 10.219, "c": 7.355, "beta": 92.36}, "sites": [["Ba", "4i", 0.1669, 0, 0.3041], ["Ba", "4i", 0.3596, 0, 0.7319], ["Ba", "8j", 0.1097, 0.1954, 0.7697], ["Pt", "2a", 0, 0, 0], ["O", "4i", 0.1948, 0, 0.6487]], "relaxed_in": "r²SCAN+rVV10", "starting_structure": "a calculated one from the Alexandria database"}, "values": {"magnetic_order": "ferromagnetic", "kind_of_order_is_decided_in_this_method": false, "net_moment_μB_per_formula_unit": 0.5, "magnetisation_T": 0.011, "spin_polarisation_at_fermi_level_percent": -7, "with_spin_orbit": {"net_spin_moment_μB_per_formula_unit": 0.41}, "without_it_on_the_same_k_points": {"net_spin_moment_μB_per_formula_unit": 0.44}, "list_of_orders": [{"order": "parallel spins", "energy_meV_per_magnetic_atom": 0}, {"order": "no moments", "energy_meV_per_magnetic_atom": 238}]}, "ground_state": {"method": "r²SCAN+rVV10", "program": "dft", "energy_above_hull_meV_per_atom": 27}, "notes_on_the_results": {"notes": ["By their coarse meshes of k-points, the list's energies can be several meV off.", "The polarisation is averaged over about 0.1 eV, and is negative since it favours the minority spin.", "The magnetic order is undecided, since no order with opposed spins was tried. The values are for parallel spins. The moment lies between the atoms.", "This is the lowest state found from two collinear starts. The list's distances and energies, per Pt, are from rougher runs with fewer k-points, on the structure relaxed from parallel spins. With the two compared states relaxed and with the full k-points, the best other state lies 192 meV per Pt higher. Most of the moment lies outside the spheres of the atoms that count as magnetic, so these energies aren't couplings between those atoms' spins."]}}